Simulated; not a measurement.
{"formula": "C11H12N4O", "space_group": "P-1", "property": "band gap", "method": {"name": "HSE06, without phonons or spin–orbit coupling, but for the values that name the coupling", "program": "dft", "known_error": "In our tests on crystals of molecules or rare-gas atoms, HSE06's gap was 2 to 4.6 eV narrower than our G₀W₀'s and 3.8 narrower than one measured band gap, though 0.3 above one edge of absorption."}, "notes": ["HSE06's band edges were sought on its k-mesh, at points where the ground state's bands lie at or near their edges, and where its own levels pointed to a narrower gap. So a place that symmetry doesn't fix is usually taken from those bands, and is only rough.", "Coordinates of k are in the reciprocal axes of the conventional cell."], "structure": {"cell": {"a": 7.414, "b": 8.287, "c": 8.352, "alpha": 99.48, "beta": 99.94, "gamma": 89.25}, "sites": [["C", "2i", -0.007, 0.2504, 0.0621], ["C", "2i", 0.088, 0.3369, 0.3666], ["C", "2i", 0.127, 0.2186, 0.9435], ["C", "2i", 0.1681, 0.2598, 0.4943], ["C", "2i", 0.1982, 0.099, 0.4183], ["C", "2i", 0.2754, 0.9624, 0.4958], ["C", "2i", 0.285, 0.3403, 0.9802], ["C", "2i", 0.2923, 0.8077, 0.4035], ["C", "2i", 0.3575, 0.6803, 0.4843], ["C", "2i", 0.3897, 0.8674, 0.7363], ["C", "2i", 0.4043, 0.709, 0.6553], ["H", "2i", 0.0554, 0.6244, 0.9287], ["H", "2i", 0.0423, 0.4604, 0.3627], ["H", "2i", 0.0541, 0.221, 0.8182], ["H", "2i", 0.1247, 0.8328, 0.9824], ["H", "2i", 0.1794, 0.0948, 0.9401], ["H", "2i", 0.204, 0.3122, 0.6225], ["H", "2i", 0.2541, 0.7894, 0.2707], ["H", "2i", 0.3695, 0.5597, 0.414], ["H", "2i", 0.4045, 0.1947, 0.8085], ["H", "2i", 0.4309, 0.8963, 0.8695], ["H", "2i", 0.4551, 0.6132, 0.7245], ["H", "2i", 0.4714, 0.6221, 0.0938], ["O", "2i", 0.2843, 0.47, 0.0789], ["N", "2i", 0.0744, 0.2258, 0.2271], ["N", "2i", 0.1404, 0.0801, 0.2549], ["N", "2i", 0.3276, 0.9918, 0.6603], ["N", "2i", 0.4221, 0.2974, 0.8974]], "relaxed_in": "r²SCAN+rVV10", "starting_structure": "a measured one from the Crystallography Open Database"}, "values": {"band_gap_eV": 4.1, "gap_type": "indirect", "valence_top_at": "zone-boundary point k = (0.5, 0, 0)", "conduction_bottom_at": "near k = (0.01, 0.22, 0.1)", "least_direct_gap_eV": 4.16, "least_direct_gap_at": "zone-boundary point k = (0.5, −0.5, 0)", "band_gap_with_spin_orbit_eV": 4.1}, "ground_state": {"method": "r²SCAN+rVV10", "program": "dft", "energy_above_hull_meV_per_atom": 188, "band_gap_eV": 3.35, "magnetic_order": "none"}, "notes_on_the_results": {"notes": ["Spin–orbit coupling doesn't change the gap in r²SCAN on this structure, and so is taken not to change HSE06's.", "The remaining notes are on the crystal's structure and ground state.", "Its volume ends 7% smaller than in the measured structure from which it began. The calculation leaves out thermal and zero-point expansion."]}, "run_times": {"this_property": ["HSE06 single point with band energies (56 atoms, 12 k-points, bands at 8 k-points): 51 s on 16 vCPUs (Intel Xeon).", "r²SCAN single point, 2 runs (56 atoms): 10 s (3×3×3 k-mesh) and 21 s (90 k-points) on 16 vCPUs (Intel Xeon).", "r²SCAN single point with band energies, 2 runs (56 atoms, 3×3×3 k-mesh): 12 s (bands at 76 k-points) and 14 s (bands at 108 k-points) on 16 vCPUs (AMD EPYC).", "r²SCAN+SOC single point with band energies (56 atoms, 3×3×3 k-mesh, with a search for the band edges over many further k-points): 36 s on 16 vCPUs (Intel Xeon).", "Together these used 38 vCPU-minutes.", "Of these, the runs added for a study of the band edges with spin–orbit coupling (methods run: r²SCAN, r²SCAN+SOC) used 25 vCPU-minutes.", "A calculation may also rest on runs that weren't added for it."]}}